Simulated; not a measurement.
{"material": "amorphous Al₀.₉Er₀.₁O₁.₅ on GaN", "family": "amorphous insulators on GaN and silicon carbide", "design": {"channel": "GaN", "host": "Al", "guest": "Er", "share": 0.1, "nitrogen": 0}, "what": "one periodic stack of amorphous Al₀.₉Er₀.₁O₁.₅ and GaN(0001), with two interfaces", "formula": "Al45Er5Ga120H18N120O84", "method": "Quenched from the melt with the learned potential PET-MAD, and partly relaxed in r²SCAN (our DFT code) with the channel's inner planes held. The barriers use this stack's line-up, HSE06 edges for the channel, and dielectric-dependent PBE0 edges for the vibrating glass. The channel is two mirrored halves, whose backs are capped with hydrogen and face each other across a gap.", "check_against_measurements": {"summary": "Barriers for holes were compared with 18 photoemission values from three groups, mostly of simple oxides on GaN. A change of insulator within one group's values was 0.63 eV off, against 1.03 eV for predicting no change, but among the metal oxides alone it was hardly better than predicting no change. Barriers for electrons failed the same check (1.6 eV off, no better than no change), and oxynitrides, the interface's own dipole and the other properties are unchecked.", "properties": {"barrier for holes": {"bar": "missed, with an error in a change of 0.63 eV, where 0.5 was allowed and predicting no change gives 1.03", "least_change_taken_as_resolved": "0.65 eV"}}, "failed": {"barrier for electrons": "an error in a change of 1.63 eV, against a bar of 0.50 and 1.60 for predicting no change"}}, "known_limit": "Against 12 measured cases on GaN and SiC, ten of this method's conduction edges were within about 0.8 eV, as often high as low. MgO's was about 3 eV too low, and that of an oxide of Al and Ti 1.5 eV too high. So a change in the barrier for electrons between insulators was no better than predicting none. Where our DFT code holds a lanthanide's 4f shell in the core, it uses pslibrary's PAW files with an added f projector. That projector was set by agreement with VASP, so a repeat in VASP isn't wholly independent.", "caveats": ["The learned potential treated Er as Y. DFT has Er with its 4f shell in the core, so the edges leave out any 4f levels.", "By our own rule, a cell is partly crystallised if its cations' strongest Bragg peak is over half a perfect crystal's. Glassy ones have 0.15 to 0.4 of it, and some lie between.", "The hybrid's gaps of these glasses can miss those of real films by about 2 eV either way. Silica's is 9.9 eV against a measured 8.9 (Afanas'ev and Stesmans, 2000), and MgO's barriers on GaN are 2.3 eV for holes and 0.1 for electrons, against a measured 1.2 and 2.8 (Supardan and colleagues, 2019)."], "against_photoemission": "This very pair wasn't compared. In the check's Al₂O₃ on GaN, the insulator's conduction edge over the channel's valence edge is 0.13 eV above the median of 3 series of measurements (whose values span 0.8 eV), and the barrier for holes is within 0.1 eV of the median of 2 series of measurements (whose values span 0.8 eV). This design may miss by another amount.", "quench_ps": 13.8, "partly_crystallised": false, "strongest_bragg_peak_of_the_cations": 0.185, "barriers_ev": {"electrons": 2.734, "holes": 1.264}, "r2scan_gap_at_one_k_point_ev": 1.564, "largest_force_left_ev_angstrom": 0.039, "structure_from_learned_potential": {"lattice_angstrom": [[9.567, 5.524, 0.0], [-9.567, 5.524, 0.0], [0.0, 0.0, 45.548]], "sites_fractional": [["Ga", 0.9954, 0.4971, 0.6154], ["Ga", 0.166, 0.8329, 0.6153], ["Ga", 0.0018, 0.997, 0.6141], ["Ga", 0.1689, 0.33, 0.6148], ["Ga", 0.333, 0.666, 0.6166], ["Ga", 0.3371, 0.169, 0.6159], ["Ga", 0.5023, 0.4978, 0.6173], ["Ga", 0.6688, 0.8297, 0.6167], ["Ga", 0.5009, 0.0012, 0.6166], ["Ga", 0.6705, 0.3349, 0.6125], ["Ga", 0.8348, 0.6689, 0.616], ["Ga", 0.8347, 0.1606, 0.6153], ["N", 0.1655, 0.6645, 0.6024], ["N", 0.3334, 0.9992, 0.6027], ["N", 0.1691, 0.164, 0.6009], ["N", 0.3349, 0.5, 0.6031], ["N", 0.4999, 0.8328, 0.6032], ["N", 0.5021, 0.3345, 0.6008], ["N", 0.6654, 0.6627, 0.6021], ["N", 0.834, 0.9946, 0.6009], ["N", 0.6697, 0.1639, 0.6013], ["N", 0.8358, 0.5039, 0.6009], ["N", 0.0019, 0.8323, 0.601], ["N", 0.0012, 0.3325, 0.6027], ["Ga", 0.1667, 0.6664, 0.5592], ["Ga", 0.3335, 0.0002, 0.5592], ["Ga", 0.1672, 0.166, 0.5584], ["Ga", 0.3342, 0.5004, 0.5594], ["Ga", 0.5003, 0.8335, 0.5597], ["Ga", 0.4998, 0.334, 0.5585], ["Ga", 0.6663, 0.6659, 0.5593], ["Ga", 0.8331, 0.9988, 0.5586], ["Ga", 0.667, 0.1656, 0.5586], ["Ga", 0.834, 0.5013, 0.5584], ["Ga", 0.0001, 0.833, 0.5585], ["Ga", 0.0, 0.3332, 0.5591], ["N", 0.0, 0.5, 0.5449], ["N", 0.1667, 0.8333, 0.5449], ["N", 0.0, 0.0, 0.5449], ["N", 0.1667, 0.3333, 0.5449], ["N", 0.3333, 0.6667, 0.5449], ["N", 0.3333, 0.1667, 0.5449], ["N", 0.5, 0.5, 0.5449], ["N", 0.6667, 0.8333, 0.5449], ["N", 0.5, 0.0, 0.5449], ["N", 0.6667, 0.3333, 0.5449], ["N", 0.8333, 0.6667, 0.5449], ["N", 0.8333, 0.1667, 0.5449], ["Ga", 0.0, 0.5, 0.502], ["Ga", 0.1667, 0.8333, 0.502], ["Ga", 0.0, 0.0, 0.502], ["Ga", 0.1667, 0.3333, 0.502], ["Ga", 0.3333, 0.6667, 0.502], ["Ga", 0.3333, 0.1667, 0.502], ["Ga", 0.5, 0.5, 0.502], ["Ga", 0.6667, 0.8333, 0.502], ["Ga", 0.5, 0.0, 0.502], ["Ga", 0.6667, 0.3333, 0.502], ["Ga", 0.8333, 0.6667, 0.502], ["Ga", 0.8333, 0.1667, 0.502], ["N", 0.1667, 0.6667, 0.4879], ["N", 0.3333, 1.0, 0.4879], ["N", 0.1667, 0.1667, 0.4879], ["N", 0.3333, 0.5, 0.4879], ["N", 0.5, 0.8333, 0.4879], ["N", 0.5, 0.3333, 0.4879], ["N", 0.6667, 0.6667, 0.4879], ["N", 0.8333, 1.0, 0.4879], ["N", 0.6667, 0.1667, 0.4879], ["N", 0.8333, 0.5, 0.4879], ["N", 0.0, 0.8333, 0.4879], ["N", 1.0, 0.3333, 0.4879], ["Ga", 0.1667, 0.6667, 0.4449], ["Ga", 0.3333, 1.0, 0.4449], ["Ga", 0.1667, 0.1667, 0.4449], ["Ga", 0.3333, 0.5, 0.4449], ["Ga", 0.5, 0.8333, 0.4449], ["Ga", 0.5, 0.3333, 0.4449], ["Ga", 0.6667, 0.6667, 0.4449], ["Ga", 0.8333, 1.0, 0.4449], ["Ga", 0.6667, 0.1667, 0.4449], ["Ga", 0.8333, 0.5, 0.4449], ["Ga", 0.0, 0.8333, 0.4449], ["Ga", 1.0, 0.3333, 0.4449], ["N", 0.0, 0.5, 0.4309], ["N", 0.1667, 0.8333, 0.4309], ["N", 0.0, 0.0, 0.4309], ["N", 0.1667, 0.3333, 0.4309], ["N", 0.3333, 0.6667, 0.4309], ["N", 0.3333, 0.1667, 0.4309], ["N", 0.5, 0.5, 0.4309], ["N", 0.6667, 0.8333, 0.4309], ["N", 0.5, 0.0, 0.4309], ["N", 0.6667, 0.3333, 0.4309], ["N", 0.8333, 0.6667, 0.4309], ["N", 0.8333, 0.1667, 0.4309], ["Ga", 0.0, 0.5, 0.3879], ["Ga", 0.1667, 0.8333, 0.3879], ["Ga", 0.0, 0.0, 0.3879], ["Ga", 0.1667, 0.3333, 0.3879], ["Ga", 0.3333, 0.6667, 0.3879], ["Ga", 0.3333, 0.1667, 0.3879], ["Ga", 0.5, 0.5, 0.3879], ["Ga", 0.6667, 0.8333, 0.3879], ["Ga", 0.5, 0.0, 0.3879], ["Ga", 0.6667, 0.3333, 0.3879], ["Ga", 0.8333, 0.6667, 0.3879], ["Ga", 0.8333, 0.1667, 0.3879], ["N", 0.1667, 0.6667, 0.3739], ["N", 0.3333, 1.0, 0.3739], ["N", 0.1667, 0.1667, 0.3739], ["N", 0.3333, 0.5, 0.3739], ["N", 0.5, 0.8333, 0.3739], ["N", 0.5, 0.3333, 0.3739], ["N", 0.6667, 0.6667, 0.3739], ["N", 0.8333, 1.0, 0.3739], ["N", 0.6667, 0.1667, 0.3739], ["N", 0.8333, 0.5, 0.3739], ["N", 0.0, 0.8333, 0.3739], ["N", 1.0, 0.3333, 0.3739], ["H", 0.3333, 1.0, 0.3515], ["H", 0.1667, 0.1667, 0.3515], ["H", 0.3333, 0.5, 0.3515], ["H", 0.5, 0.8333, 0.3515], ["H", 0.6667, 0.6667, 0.3515], ["H", 0.6667, 0.1667, 0.3515], ["H", 0.8333, 0.5, 0.3515], ["H", 0.0, 0.8333, 0.3515], ["H", 1.0, 0.3333, 0.3515], ["Ga", 0.9983, 0.5022, 0.9982], ["Ga", 0.1666, 0.8274, 0.9992], ["Ga", 0.0026, 0.0046, 0.0008], ["Ga", 0.1728, 0.3382, 0.0007], ["Ga", 0.329, 0.6642, 0.0005], ["Ga", 0.331, 0.16, 0.0014], ["Ga", 0.5027, 0.5019, 0.0025], ["Ga", 0.6686, 0.8263, 0.9994], ["Ga", 0.4985, 0.9994, 0.0014], ["Ga", 0.6686, 0.3326, 0.9998], ["Ga", 0.8316, 0.6634, 0.9993], ["Ga", 0.8282, 0.1641, 0.0014], ["N", 0.1637, 0.6636, 0.0148], ["N", 0.3302, 0.9941, 0.0151], ["N", 0.1689, 0.1692, 0.0149], ["N", 0.3348, 0.5023, 0.0157], ["N", 0.5013, 0.8316, 0.0122], ["N", 0.4993, 0.3296, 0.013], ["N", 0.6701, 0.6664, 0.0159], ["N", 0.8323, 0.9982, 0.0143], ["N", 0.6639, 0.1658, 0.0152], ["N", 0.8327, 0.4979, 0.0144], ["N", 0.0014, 0.8341, 0.0119], ["N", 0.9999, 0.3334, 0.0118], ["Ga", 0.166, 0.6662, 0.0571], ["Ga", 0.3325, 0.9987, 0.0575], ["Ga", 0.1669, 0.1672, 0.0574], ["Ga", 0.3335, 0.5005, 0.0577], ["Ga", 0.5005, 0.8327, 0.0564], ["Ga", 0.5004, 0.3328, 0.0568], ["Ga", 0.6679, 0.6673, 0.0577], ["Ga", 0.8329, 0.9993, 0.0571], ["Ga", 0.6663, 0.167, 0.0576], ["Ga", 0.8336, 0.4999, 0.0568], ["Ga", 0.0002, 0.833, 0.0562], ["Ga", 0.0003, 0.3342, 0.0563], ["N", 0.0, 0.5, 0.0711], ["N", 0.1667, 0.8333, 0.0711], ["N", 0.0, 0.0, 0.0711], ["N", 0.1667, 0.3333, 0.0711], ["N", 0.3333, 0.6667, 0.0711], ["N", 0.3333, 0.1667, 0.0711], ["N", 0.5, 0.5, 0.0711], ["N", 0.6667, 0.8333, 0.0711], ["N", 0.5, 0.0, 0.0711], ["N", 0.6667, 0.3333, 0.0711], ["N", 0.8333, 0.6667, 0.0711], ["N", 0.8333, 0.1667, 0.0711], ["Ga", 0.0, 0.5, 0.114], ["Ga", 0.1667, 0.8333, 0.114], ["Ga", 0.0, 0.0, 0.114], ["Ga", 0.1667, 0.3333, 0.114], ["Ga", 0.3333, 0.6667, 0.114], ["Ga", 0.3333, 0.1667, 0.114], ["Ga", 0.5, 0.5, 0.114], ["Ga", 0.6667, 0.8333, 0.114], ["Ga", 0.5, 0.0, 0.114], ["Ga", 0.6667, 0.3333, 0.114], ["Ga", 0.8333, 0.6667, 0.114], ["Ga", 0.8333, 0.1667, 0.114], ["N", 0.1667, 0.6667, 0.1281], ["N", 0.3333, 1.0, 0.1281], ["N", 0.1667, 0.1667, 0.1281], ["N", 0.3333, 0.5, 0.1281], ["N", 0.5, 0.8333, 0.1281], ["N", 0.5, 0.3333, 0.1281], ["N", 0.6667, 0.6667, 0.1281], ["N", 0.8333, 1.0, 0.1281], ["N", 0.6667, 0.1667, 0.1281], ["N", 0.8333, 0.5, 0.1281], ["N", 0.0, 0.8333, 0.1281], ["N", 1.0, 0.3333, 0.1281], ["Ga", 0.1667, 0.6667, 0.1711], ["Ga", 0.3333, 1.0, 0.1711], ["Ga", 0.1667, 0.1667, 0.1711], ["Ga", 0.3333, 0.5, 0.1711], ["Ga", 0.5, 0.8333, 0.1711], ["Ga", 0.5, 0.3333, 0.1711], ["Ga", 0.6667, 0.6667, 0.1711], ["Ga", 0.8333, 1.0, 0.1711], ["Ga", 0.6667, 0.1667, 0.1711], ["Ga", 0.8333, 0.5, 0.1711], ["Ga", 0.0, 0.8333, 0.1711], ["Ga", 1.0, 0.3333, 0.1711], ["N", 0.0, 0.5, 0.1851], ["N", 0.1667, 0.8333, 0.1851], ["N", 0.0, 0.0, 0.1851], ["N", 0.1667, 0.3333, 0.1851], ["N", 0.3333, 0.6667, 0.1851], ["N", 0.3333, 0.1667, 0.1851], ["N", 0.5, 0.5, 0.1851], ["N", 0.6667, 0.8333, 0.1851], ["N", 0.5, 0.0, 0.1851], ["N", 0.6667, 0.3333, 0.1851], ["N", 0.8333, 0.6667, 0.1851], ["N", 0.8333, 0.1667, 0.1851], ["Ga", 0.0, 0.5, 0.2281], ["Ga", 0.1667, 0.8333, 0.2281], ["Ga", 0.0, 0.0, 0.2281], ["Ga", 0.1667, 0.3333, 0.2281], ["Ga", 0.3333, 0.6667, 0.2281], ["Ga", 0.3333, 0.1667, 0.2281], ["Ga", 0.5, 0.5, 0.2281], ["Ga", 0.6667, 0.8333, 0.2281], ["Ga", 0.5, 0.0, 0.2281], ["Ga", 0.6667, 0.3333, 0.2281], ["Ga", 0.8333, 0.6667, 0.2281], ["Ga", 0.8333, 0.1667, 0.2281], ["N", 0.1667, 0.6667, 0.2421], ["N", 0.3333, 1.0, 0.2421], ["N", 0.1667, 0.1667, 0.2421], ["N", 0.3333, 0.5, 0.2421], ["N", 0.5, 0.8333, 0.2421], ["N", 0.5, 0.3333, 0.2421], ["N", 0.6667, 0.6667, 0.2421], ["N", 0.8333, 1.0, 0.2421], ["N", 0.6667, 0.1667, 0.2421], ["N", 0.8333, 0.5, 0.2421], ["N", 0.0, 0.8333, 0.2421], ["N", 1.0, 0.3333, 0.2421], ["H", 0.3333, 1.0, 0.2645], ["H", 0.1667, 0.1667, 0.2645], ["H", 0.3333, 0.5, 0.2645], ["H", 0.5, 0.8333, 0.2645], ["H", 0.6667, 0.6667, 0.2645], ["H", 0.6667, 0.1667, 0.2645], ["H", 0.8333, 0.5, 0.2645], ["H", 0.0, 0.8333, 0.2645], ["H", 1.0, 0.3333, 0.2645], ["Er", 0.6707, 0.6506, 0.687], ["O", 0.4208, 0.0622, 0.8505], ["Al", 0.293, 0.7139, 0.7936], ["O", 0.5607, 0.5262, 0.7276], ["Al", 0.2525, 0.0215, 0.8351], ["Al", 0.8223, 0.4059, 0.6805], ["O", 0.5051, 0.7538, 0.7053], ["O", 0.511, 0.0306, 0.6572], ["O", 0.671, 0.4996, 0.7773], ["O", 0.4905, 0.4887, 0.6585], ["O", 0.5551, 0.9735, 0.7475], ["O", 0.6803, 0.5116, 0.9173], ["O", 0.8676, 0.0332, 0.8589], ["Al", 0.7736, 0.829, 0.7995], ["O", 0.2651, 0.2327, 0.7096], ["O", 0.5513, 0.316, 0.8188], ["Al", 0.1061, 0.1063, 0.792], ["O", 0.7468, 0.4942, 0.6993], ["O", 0.6059, 0.1553, 0.7944], ["Al", 0.3672, 0.8907, 0.7515], ["O", 0.4714, 0.8208, 0.8766], ["Al", 0.8061, 0.4832, 0.9389], ["O", 0.3166, 0.9562, 0.906], ["Al", 0.586, 0.1648, 0.8337], ["O", 0.9906, 0.6088, 0.7563], ["Al", 0.5893, 0.3023, 0.7811], ["O", 0.8576, 0.1334, 0.6546], ["O", 0.9823, 0.5088, 0.6572], ["Er", 0.8207, 0.1985, 0.8803], ["O", 0.2354, 0.8216, 0.7781], ["O", 0.7182, 0.3011, 0.8552], ["O", 0.2038, 0.8201, 0.9587], ["Er", 0.0757, 0.8626, 0.7551], ["O", 0.1551, 0.5333, 0.8007], ["O", 0.4235, 0.7966, 0.8175], ["O", 0.4827, 0.6114, 0.9166], ["O", 0.2913, 0.629, 0.9607], ["O", 0.0626, 0.2689, 0.8809], ["O", 0.7989, 0.6276, 0.9603], ["O", 0.3234, 0.5128, 0.862], ["O", 0.1463, 0.4211, 0.747], ["O", 0.504, 0.2455, 0.7042], ["O", 0.5915, 0.4975, 0.8557], ["Al", 0.0015, 0.8415, 0.6728], ["Al", 0.6599, 0.6487, 0.9381], ["O", 0.5088, 0.5418, 0.9638], ["O", 0.7173, 0.98, 0.7995], ["Al", 0.714, 0.4458, 0.8406], ["O", 0.844, 0.5901, 0.8646], ["O", 0.0048, 0.183, 0.7062], ["Al", 0.3252, 0.9869, 0.9442], ["O", 0.283, 0.1089, 0.9615], ["Al", 0.6797, 0.0747, 0.775], ["Al", 0.1555, 0.4468, 0.8777], ["Al", 0.7996, 0.2699, 0.7287], ["O", 0.0725, 0.7001, 0.9065], ["Al", 0.2225, 0.4333, 0.7827], ["Al", 0.8316, 0.0023, 0.9481], ["O", 0.0073, 0.0607, 0.961], ["Al", 0.3385, 0.632, 0.6937], ["O", 0.3762, 0.7268, 0.7563], ["Al", 0.9572, 0.5533, 0.884], ["O", 0.042, 0.9664, 0.8917], ["O", 0.9409, 0.4135, 0.7119], ["O", 0.8347, 0.1649, 0.7525], ["O", 0.0409, 0.4925, 0.8591], ["Al", 0.8649, 0.084, 0.8233], ["Al", 0.5569, 0.5606, 0.7657], ["Al", 0.7062, 0.5962, 0.8835], ["Al", 0.8566, 0.5873, 0.7813], ["O", 0.4036, 0.4974, 0.7867], ["O", 0.87, 0.4163, 0.9092], ["Al", 0.5703, 0.8581, 0.8385], ["O", 0.8848, 0.7576, 0.7851], ["O", 0.135, 0.8088, 0.6571], ["Al", 0.0115, 0.1468, 0.6686], ["Al", 0.3595, 0.1633, 0.7281], ["O", 0.6648, 0.8212, 0.6565], ["Al", 0.1388, 0.8694, 0.889], ["O", 0.8603, 0.4894, 0.8118], ["O", 0.0507, 0.0676, 0.7541], ["O", 0.4539, 0.2746, 0.7568], ["O", 0.2241, 0.5682, 0.9085], ["O", 0.2251, 0.3495, 0.9609], ["Er", 0.6604, 0.9822, 0.6828], ["Al", 0.4759, 0.9899, 0.8812], ["Al", 0.5344, 0.1946, 0.6702], ["O", 0.2139, 0.0371, 0.7977], ["Al", 0.1721, 0.3211, 0.7191], ["O", 0.2944, 0.664, 0.6571], ["O", 0.6415, 0.7457, 0.7683], ["Al", 0.3994, 0.6502, 0.8889], ["O", 0.2901, 0.4578, 0.6963], ["O", 0.1714, 0.2852, 0.6546], ["O", 0.6953, 0.3204, 0.9592], ["O", 0.4883, 0.0333, 0.9611], ["O", 0.9938, 0.5368, 0.9585], ["O", 0.6122, 0.1051, 0.9072], ["Al", 0.8623, 0.9263, 0.8876], ["Al", 0.909, 0.0641, 0.7358], ["Al", 0.1376, 0.156, 0.8815], ["O", 0.3787, 0.2035, 0.6556], ["O", 0.19, 0.6506, 0.7068], ["O", 0.2378, 0.1686, 0.8502], ["O", 0.7514, 0.9267, 0.7222], ["O", 0.9133, 0.2591, 0.8228], ["O", 0.9865, 0.8335, 0.7101], ["Al", 0.6495, 0.1525, 0.9438], ["O", 0.8484, 0.7045, 0.6557], ["Al", 0.9872, 0.4393, 0.8217], ["O", 0.153, 0.8616, 0.852], ["Al", 0.1824, 0.1818, 0.9462], ["Er", 0.3894, 0.384, 0.8329], ["Al", 0.3389, 0.3343, 0.6744], ["Al", 0.071, 0.5367, 0.7348], ["Al", 0.6165, 0.3965, 0.7264], ["O", 0.8372, 0.0353, 0.9119], ["O", 0.173, 0.2802, 0.801], ["O", 0.0179, 0.9972, 0.656], ["O", 0.6841, 0.3333, 0.6523], ["Al", 0.5656, 0.8112, 0.7426], ["O", 0.7184, 0.21, 0.6946], ["O", 0.9416, 0.9963, 0.8067], ["Al", 0.1374, 0.6591, 0.6698], ["O", 0.7747, 0.1171, 0.9619], ["O", 0.6748, 0.7788, 0.8326], ["O", 0.6328, 0.0398, 0.8501], ["Al", 0.1527, 0.649, 0.9382], ["O", 0.2422, 0.2226, 0.9117], ["O", 0.7516, 0.7563, 0.9005], ["O", 0.7137, 0.8271, 0.9594], ["O", 0.7061, 0.3272, 0.7494], ["Al", 0.356, 0.5213, 0.9451], ["O", 0.302, 0.9856, 0.7323]]}, "structure_after_r2scan": {"lattice_angstrom": [[9.567, 5.524, 0.0], [-9.567, 5.524, 0.0], [0.0, 0.0, 45.548]], "sites_fractional": [["Ga", 0.9967, 0.5007, 0.6154], ["Ga", 0.1662, 0.8359, 0.6151], ["Ga", 0.0014, 0.9988, 0.6144], ["Ga", 0.1694, 0.3305, 0.6157], ["Ga", 0.3337, 0.6677, 0.6169], ["Ga", 0.3378, 0.169, 0.6167], ["Ga", 0.5019, 0.4983, 0.6178], ["Ga", 0.6684, 0.8306, 0.6164], ["Ga", 0.4999, 0.0022, 0.6165], ["Ga", 0.6706, 0.3356, 0.6144], ["Ga", 0.834, 0.6705, 0.6165], ["Ga", 0.8333, 0.1619, 0.616], ["N", 0.1664, 0.6671, 0.6024], ["N", 0.3332, 0.0004, 0.6022], ["N", 0.1697, 0.165, 0.6011], ["N", 0.3346, 0.5009, 0.6033], ["N", 0.4997, 0.8339, 0.603], ["N", 0.5035, 0.3354, 0.6014], ["N", 0.6651, 0.6632, 0.6021], ["N", 0.8342, 0.9969, 0.601], ["N", 0.6698, 0.1665, 0.6017], ["N", 0.8347, 0.5044, 0.6015], ["N", 0.0007, 0.8335, 0.6011], ["N", 0.0014, 0.3343, 0.6033], ["Ga", 0.1669, 0.6669, 0.5592], ["Ga", 0.3336, 0.0006, 0.5592], ["Ga", 0.1674, 0.1662, 0.5588], ["Ga", 0.3341, 0.5004, 0.5597], ["Ga", 0.5001, 0.8337, 0.5597], ["Ga", 0.5003, 0.3341, 0.5591], ["Ga", 0.6662, 0.6658, 0.5594], ["Ga", 0.8331, 0.9992, 0.5588], ["Ga", 0.6671, 0.1664, 0.559], ["Ga", 0.8333, 0.501, 0.5588], ["Ga", 0.9998, 0.8332, 0.5586], ["Ga", 0.0001, 0.3333, 0.5595], ["N", 0.0, 0.5, 0.5449], ["N", 0.1667, 0.8333, 0.5449], ["N", 0.0, 0.0, 0.5449], ["N", 0.1667, 0.3333, 0.5449], ["N", 0.3333, 0.6667, 0.5449], ["N", 0.3333, 0.1667, 0.5449], ["N", 0.5, 0.5, 0.5449], ["N", 0.6667, 0.8333, 0.5449], ["N", 0.5, 0.0, 0.5449], ["N", 0.6667, 0.3333, 0.5449], ["N", 0.8333, 0.6667, 0.5449], ["N", 0.8333, 0.1667, 0.5449], ["Ga", 0.0, 0.5, 0.502], ["Ga", 0.1667, 0.8333, 0.502], ["Ga", 0.0, 0.0, 0.502], ["Ga", 0.1667, 0.3333, 0.502], ["Ga", 0.3333, 0.6667, 0.502], ["Ga", 0.3333, 0.1667, 0.502], ["Ga", 0.5, 0.5, 0.502], ["Ga", 0.6667, 0.8333, 0.502], ["Ga", 0.5, 0.0, 0.502], ["Ga", 0.6667, 0.3333, 0.502], ["Ga", 0.8333, 0.6667, 0.502], ["Ga", 0.8333, 0.1667, 0.502], ["N", 0.1667, 0.6667, 0.4879], ["N", 0.3333, 1.0, 0.4879], ["N", 0.1667, 0.1667, 0.4879], ["N", 0.3333, 0.5, 0.4879], ["N", 0.5, 0.8333, 0.4879], ["N", 0.5, 0.3333, 0.4879], ["N", 0.6667, 0.6667, 0.4879], ["N", 0.8333, 1.0, 0.4879], ["N", 0.6667, 0.1667, 0.4879], ["N", 0.8333, 0.5, 0.4879], ["N", 0.0, 0.8333, 0.4879], ["N", 1.0, 0.3333, 0.4879], ["Ga", 0.1667, 0.6667, 0.4449], ["Ga", 0.3333, 1.0, 0.4449], ["Ga", 0.1667, 0.1667, 0.4449], ["Ga", 0.3333, 0.5, 0.4449], ["Ga", 0.5, 0.8333, 0.4449], ["Ga", 0.5, 0.3333, 0.4449], ["Ga", 0.6667, 0.6667, 0.4449], ["Ga", 0.8333, 1.0, 0.4449], ["Ga", 0.6667, 0.1667, 0.4449], ["Ga", 0.8333, 0.5, 0.4449], ["Ga", 0.0, 0.8333, 0.4449], ["Ga", 1.0, 0.3333, 0.4449], ["N", 0.0, 0.5, 0.4309], ["N", 0.1667, 0.8333, 0.4309], ["N", 0.0, 0.0, 0.4309], ["N", 0.1667, 0.3333, 0.4309], ["N", 0.3333, 0.6667, 0.4309], ["N", 0.3333, 0.1667, 0.4309], ["N", 0.5, 0.5, 0.4309], ["N", 0.6667, 0.8333, 0.4309], ["N", 0.5, 0.0, 0.4309], ["N", 0.6667, 0.3333, 0.4309], ["N", 0.8333, 0.6667, 0.4309], ["N", 0.8333, 0.1667, 0.4309], ["Ga", 0.0, 0.5, 0.3879], ["Ga", 0.1667, 0.8333, 0.3879], ["Ga", 0.0, 0.0, 0.3879], ["Ga", 0.1667, 0.3333, 0.3879], ["Ga", 0.3333, 0.6667, 0.3879], ["Ga", 0.3333, 0.1667, 0.3879], ["Ga", 0.5, 0.5, 0.3879], ["Ga", 0.6667, 0.8333, 0.3879], ["Ga", 0.5, 0.0, 0.3879], ["Ga", 0.6667, 0.3333, 0.3879], ["Ga", 0.8333, 0.6667, 0.3879], ["Ga", 0.8333, 0.1667, 0.3879], ["N", 0.1667, 0.6667, 0.3739], ["N", 0.3333, 1.0, 0.3739], ["N", 0.1667, 0.1667, 0.3739], ["N", 0.3333, 0.5, 0.3739], ["N", 0.5, 0.8333, 0.3739], ["N", 0.5, 0.3333, 0.3739], ["N", 0.6667, 0.6667, 0.3739], ["N", 0.8333, 1.0, 0.3739], ["N", 0.6667, 0.1667, 0.3739], ["N", 0.8333, 0.5, 0.3739], ["N", 0.0, 0.8333, 0.3739], ["N", 1.0, 0.3333, 0.3739], ["H", 0.3333, 1.0, 0.3515], ["H", 0.1667, 0.1667, 0.3515], ["H", 0.3333, 0.5, 0.3515], ["H", 0.5, 0.8333, 0.3515], ["H", 0.6667, 0.6667, 0.3515], ["H", 0.6667, 0.1667, 0.3515], ["H", 0.8333, 0.5, 0.3515], ["H", 0.0, 0.8333, 0.3515], ["H", 1.0, 0.3333, 0.3515], ["Ga", 0.998, 0.5048, 0.9976], ["Ga", 0.1667, 0.8293, 0.9988], ["Ga", 0.0019, 0.0065, 0.0003], ["Ga", 0.1724, 0.3398, 0.0006], ["Ga", 0.3279, 0.6653, 0.9999], ["Ga", 0.33, 0.1616, 0.0009], ["Ga", 0.5023, 0.5044, 0.0021], ["Ga", 0.6683, 0.8283, 0.9992], ["Ga", 0.4982, 0.0015, 0.001], ["Ga", 0.6686, 0.3348, 0.9995], ["Ga", 0.8309, 0.665, 0.999], ["Ga", 0.8277, 0.1661, 0.0014], ["N", 0.1635, 0.6655, 0.0146], ["N", 0.33, 0.9963, 0.0148], ["N", 0.1683, 0.1704, 0.0147], ["N", 0.3345, 0.504, 0.0156], ["N", 0.5006, 0.8333, 0.012], ["N", 0.4987, 0.3316, 0.0126], ["N", 0.6699, 0.6685, 0.0157], ["N", 0.8322, 0.0001, 0.0142], ["N", 0.6634, 0.1677, 0.0152], ["N", 0.8325, 0.4997, 0.0143], ["N", 0.0014, 0.8362, 0.0117], ["N", 0.9996, 0.3355, 0.0118], ["Ga", 0.1659, 0.6663, 0.0569], ["Ga", 0.3324, 0.9989, 0.0572], ["Ga", 0.1668, 0.1673, 0.0572], ["Ga", 0.3334, 0.5008, 0.0575], ["Ga", 0.5003, 0.8329, 0.0562], ["Ga", 0.5003, 0.3331, 0.0565], ["Ga", 0.6679, 0.6675, 0.0575], ["Ga", 0.8329, 0.9995, 0.0569], ["Ga", 0.6661, 0.1671, 0.0574], ["Ga", 0.8336, 0.5002, 0.0566], ["Ga", 0.0002, 0.8333, 0.0559], ["Ga", 0.0003, 0.3346, 0.056], ["N", 0.0, 0.5, 0.0711], ["N", 0.1667, 0.8333, 0.0711], ["N", 0.0, 0.0, 0.0711], ["N", 0.1667, 0.3333, 0.0711], ["N", 0.3333, 0.6667, 0.0711], ["N", 0.3333, 0.1667, 0.0711], ["N", 0.5, 0.5, 0.0711], ["N", 0.6667, 0.8333, 0.0711], ["N", 0.5, 0.0, 0.0711], ["N", 0.6667, 0.3333, 0.0711], ["N", 0.8333, 0.6667, 0.0711], ["N", 0.8333, 0.1667, 0.0711], ["Ga", 0.0, 0.5, 0.114], ["Ga", 0.1667, 0.8333, 0.114], ["Ga", 0.0, 0.0, 0.114], ["Ga", 0.1667, 0.3333, 0.114], ["Ga", 0.3333, 0.6667, 0.114], ["Ga", 0.3333, 0.1667, 0.114], ["Ga", 0.5, 0.5, 0.114], ["Ga", 0.6667, 0.8333, 0.114], ["Ga", 0.5, 0.0, 0.114], ["Ga", 0.6667, 0.3333, 0.114], ["Ga", 0.8333, 0.6667, 0.114], ["Ga", 0.8333, 0.1667, 0.114], ["N", 0.1667, 0.6667, 0.1281], ["N", 0.3333, 1.0, 0.1281], ["N", 0.1667, 0.1667, 0.1281], ["N", 0.3333, 0.5, 0.1281], ["N", 0.5, 0.8333, 0.1281], ["N", 0.5, 0.3333, 0.1281], ["N", 0.6667, 0.6667, 0.1281], ["N", 0.8333, 1.0, 0.1281], ["N", 0.6667, 0.1667, 0.1281], ["N", 0.8333, 0.5, 0.1281], ["N", 0.0, 0.8333, 0.1281], ["N", 1.0, 0.3333, 0.1281], ["Ga", 0.1667, 0.6667, 0.1711], ["Ga", 0.3333, 1.0, 0.1711], ["Ga", 0.1667, 0.1667, 0.1711], ["Ga", 0.3333, 0.5, 0.1711], ["Ga", 0.5, 0.8333, 0.1711], ["Ga", 0.5, 0.3333, 0.1711], ["Ga", 0.6667, 0.6667, 0.1711], ["Ga", 0.8333, 1.0, 0.1711], ["Ga", 0.6667, 0.1667, 0.1711], ["Ga", 0.8333, 0.5, 0.1711], ["Ga", 0.0, 0.8333, 0.1711], ["Ga", 1.0, 0.3333, 0.1711], ["N", 0.0, 0.5, 0.1851], ["N", 0.1667, 0.8333, 0.1851], ["N", 0.0, 0.0, 0.1851], ["N", 0.1667, 0.3333, 0.1851], ["N", 0.3333, 0.6667, 0.1851], ["N", 0.3333, 0.1667, 0.1851], ["N", 0.5, 0.5, 0.1851], ["N", 0.6667, 0.8333, 0.1851], ["N", 0.5, 0.0, 0.1851], ["N", 0.6667, 0.3333, 0.1851], ["N", 0.8333, 0.6667, 0.1851], ["N", 0.8333, 0.1667, 0.1851], ["Ga", 0.0, 0.5, 0.2281], ["Ga", 0.1667, 0.8333, 0.2281], ["Ga", 0.0, 0.0, 0.2281], ["Ga", 0.1667, 0.3333, 0.2281], ["Ga", 0.3333, 0.6667, 0.2281], ["Ga", 0.3333, 0.1667, 0.2281], ["Ga", 0.5, 0.5, 0.2281], ["Ga", 0.6667, 0.8333, 0.2281], ["Ga", 0.5, 0.0, 0.2281], ["Ga", 0.6667, 0.3333, 0.2281], ["Ga", 0.8333, 0.6667, 0.2281], ["Ga", 0.8333, 0.1667, 0.2281], ["N", 0.1667, 0.6667, 0.2421], ["N", 0.3333, 1.0, 0.2421], ["N", 0.1667, 0.1667, 0.2421], ["N", 0.3333, 0.5, 0.2421], ["N", 0.5, 0.8333, 0.2421], ["N", 0.5, 0.3333, 0.2421], ["N", 0.6667, 0.6667, 0.2421], ["N", 0.8333, 1.0, 0.2421], ["N", 0.6667, 0.1667, 0.2421], ["N", 0.8333, 0.5, 0.2421], ["N", 0.0, 0.8333, 0.2421], ["N", 1.0, 0.3333, 0.2421], ["H", 0.3333, 1.0, 0.2645], ["H", 0.1667, 0.1667, 0.2645], ["H", 0.3333, 0.5, 0.2645], ["H", 0.5, 0.8333, 0.2645], ["H", 0.6667, 0.6667, 0.2645], ["H", 0.6667, 0.1667, 0.2645], ["H", 0.8333, 0.5, 0.2645], ["H", 0.0, 0.8333, 0.2645], ["H", 1.0, 0.3333, 0.2645], ["Er", 0.6606, 0.6551, 0.6867], ["O", 0.4142, 0.0705, 0.8504], ["Al", 0.2903, 0.7177, 0.7927], ["O", 0.5521, 0.5404, 0.7277], ["Al", 0.2465, 0.0303, 0.835], ["Al", 0.8305, 0.4495, 0.6798], ["O", 0.5012, 0.7601, 0.7047], ["O", 0.5101, 0.0296, 0.6564], ["O", 0.6651, 0.5064, 0.7749], ["O", 0.4909, 0.489, 0.6588], ["O", 0.5509, 0.9758, 0.7493], ["O", 0.6762, 0.5183, 0.9169], ["O", 0.8617, 0.0425, 0.8586], ["Al", 0.7737, 0.835, 0.7997], ["O", 0.2535, 0.2284, 0.7095], ["O", 0.545, 0.326, 0.8182], ["Al", 0.1011, 0.109, 0.7908], ["O", 0.7421, 0.5128, 0.7008], ["O", 0.5997, 0.1627, 0.7946], ["Al", 0.3644, 0.895, 0.7512], ["O", 0.4668, 0.827, 0.8762], ["Al", 0.8021, 0.488, 0.9382], ["O", 0.3123, 0.962, 0.9055], ["Al", 0.5793, 0.173, 0.8337], ["O", 0.9814, 0.6087, 0.755], ["Al", 0.5818, 0.3074, 0.7808], ["O", 0.8513, 0.1329, 0.6554], ["O", 0.9863, 0.5285, 0.6567], ["Er", 0.8126, 0.2034, 0.8796], ["O", 0.2299, 0.8233, 0.7771], ["O", 0.7131, 0.3087, 0.8548], ["O", 0.2039, 0.8236, 0.9584], ["Er", 0.0735, 0.8661, 0.7549], ["O", 0.1495, 0.5382, 0.7999], ["O", 0.4208, 0.8005, 0.8167], ["O", 0.4767, 0.6151, 0.916], ["O", 0.2873, 0.6292, 0.9603], ["O", 0.0557, 0.2776, 0.8809], ["O", 0.7971, 0.6317, 0.96], ["O", 0.3169, 0.5175, 0.8614], ["O", 0.1347, 0.4215, 0.746], ["O", 0.4983, 0.2704, 0.703], ["O", 0.5824, 0.502, 0.8557], ["Al", 0.9998, 0.8439, 0.6731], ["Al", 0.6585, 0.6555, 0.9377], ["O", 0.5083, 0.5489, 0.9637], ["O", 0.7106, 0.9893, 0.8016], ["Al", 0.7066, 0.4524, 0.8403], ["O", 0.8364, 0.596, 0.8642], ["O", 0.9987, 0.1876, 0.7062], ["Al", 0.3241, 0.9903, 0.9437], ["O", 0.2812, 0.1119, 0.961], ["Al", 0.6748, 0.0813, 0.776], ["Al", 0.149, 0.4553, 0.8768], ["Al", 0.7771, 0.2623, 0.7273], ["O", 0.065, 0.7078, 0.9063], ["Al", 0.2143, 0.4366, 0.7819], ["Al", 0.8297, 0.0071, 0.9474], ["O", 0.0057, 0.064, 0.9605], ["Al", 0.3335, 0.6324, 0.6946], ["O", 0.3724, 0.7292, 0.7554], ["Al", 0.9518, 0.5615, 0.8834], ["O", 0.0379, 0.9778, 0.8919], ["O", 0.9174, 0.4088, 0.7098], ["O", 0.8261, 0.1687, 0.7521], ["O", 0.0364, 0.5035, 0.8582], ["Al", 0.8662, 0.0957, 0.823], ["Al", 0.5503, 0.5716, 0.766], ["Al", 0.6987, 0.6027, 0.883], ["Al", 0.851, 0.5925, 0.7802], ["O", 0.3968, 0.5046, 0.7871], ["O", 0.8667, 0.4234, 0.9085], ["Al", 0.5725, 0.8696, 0.8365], ["O", 0.883, 0.7637, 0.7844], ["O", 0.1382, 0.8198, 0.6567], ["Al", 0.0077, 0.1486, 0.669], ["Al", 0.3569, 0.1702, 0.7278], ["O", 0.6617, 0.8177, 0.6559], ["Al", 0.1333, 0.8783, 0.8889], ["O", 0.8527, 0.4958, 0.811], ["O", 0.0408, 0.0643, 0.7535], ["O", 0.4464, 0.2821, 0.7567], ["O", 0.2179, 0.5778, 0.9074], ["O", 0.225, 0.352, 0.9609], ["Er", 0.6523, 0.9757, 0.6822], ["Al", 0.4732, 0.9957, 0.8803], ["Al", 0.5441, 0.1931, 0.6738], ["O", 0.2079, 0.0399, 0.7974], ["Al", 0.1674, 0.3234, 0.7185], ["O", 0.2959, 0.6693, 0.6574], ["O", 0.6398, 0.7564, 0.7689], ["Al", 0.3945, 0.6563, 0.8882], ["O", 0.2905, 0.46, 0.6966], ["O", 0.1708, 0.2844, 0.6552], ["O", 0.6935, 0.3247, 0.9588], ["O", 0.4872, 0.037, 0.9608], ["O", 0.9915, 0.5407, 0.9582], ["O", 0.6097, 0.113, 0.9067], ["Al", 0.8569, 0.9346, 0.887], ["Al", 0.9019, 0.0687, 0.7357], ["Al", 0.1345, 0.1678, 0.8811], ["O", 0.3804, 0.2008, 0.6559], ["O", 0.1801, 0.6456, 0.7064], ["O", 0.2339, 0.1801, 0.8497], ["O", 0.7464, 0.9298, 0.7215], ["O", 0.9105, 0.2688, 0.822], ["O", 0.994, 0.835, 0.7102], ["Al", 0.6483, 0.1569, 0.9434], ["O", 0.846, 0.7019, 0.6565], ["Al", 0.9816, 0.4483, 0.8209], ["O", 0.1445, 0.8715, 0.852], ["Al", 0.181, 0.1855, 0.9455], ["Er", 0.3843, 0.3929, 0.8324], ["Al", 0.3436, 0.3301, 0.6755], ["Al", 0.0543, 0.5305, 0.7334], ["Al", 0.6103, 0.4119, 0.728], ["O", 0.831, 0.0426, 0.9116], ["O", 0.1675, 0.2827, 0.7994], ["O", 0.0105, 0.9968, 0.6563], ["O", 0.6929, 0.3368, 0.6547], ["Al", 0.5634, 0.8179, 0.7423], ["O", 0.6696, 0.1716, 0.6983], ["O", 0.937, 0.0036, 0.8062], ["Al", 0.1441, 0.673, 0.6697], ["O", 0.773, 0.1212, 0.962], ["O", 0.6733, 0.7841, 0.8325], ["O", 0.6249, 0.0475, 0.8506], ["Al", 0.1489, 0.6531, 0.9373], ["O", 0.2411, 0.233, 0.9112], ["O", 0.7482, 0.7639, 0.9003], ["O", 0.7129, 0.8321, 0.9592], ["O", 0.6955, 0.33, 0.7487], ["Al", 0.3546, 0.524, 0.9448], ["O", 0.3046, 0.9936, 0.7318]]}, "definitions": "The barrier for holes is the channel's valence edge less the insulator's, and that for electrons is the insulator's conduction edge less the channel's. By our own rule, the glass's valence edge passes over one filled level for every 20 anions, which in oxides usually puts it 0.2 to 0.7 eV under the highest, and with nitrogen can put it further. Its conduction edge passes over up to as many empty levels that are spread over fewer than ten atoms.", "run_times": ["r²SCAN and HSE06 on the channel's crystal in our DFT code (4 atoms): 11 s on 16 vCPUs (Intel Xeon).", "melt, quench and vibrations of the glass with PET-MAD, 6 runs (120 atoms): 1,157 to 2,822 s each on 4 vCPUs (AMD EPYC, Intel Xeon).", "r²SCAN relaxation of the glass in our DFT code, 6 runs (120 atoms): 134 to 721 s each on 16 vCPUs (AMD EPYC, Intel Xeon).", "levels of the glass in our DFT code, once with HSE06 and twice with dielectric-dependent PBE0, 6 runs (120 atoms): 161 to 387 s each on 16 vCPUs (AMD EPYC, Intel Xeon).", "melt and quench of the insulator on the channel with PET-MAD, 10 runs (302 atoms): 884 to 2,356 s each on 16 vCPUs (AMD EPYC, Intel Xeon).", "r²SCAN relaxation of the stack in our DFT code, 10 runs (392 atoms): 350 to 906 s each on 16 vCPUs (Intel Xeon)."]}